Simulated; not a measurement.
{"material": "amorphous In₄₀Sn₂₉Ge₁₉Zn₁₂ oxide", "nominal_atomic_percent": {"Ge": 7.09, "In": 14.93, "O": 62.69, "Sn": 10.82, "Zn": 4.48}, "how_its_cells_were_made": "The learned potential PET-MAD-S 1.6 cooled 6 melts of about 99 atoms (starting temperature 3200 to 4100 K) at 69 to 90 K/ps, with its pressure corrected to DFT's, to 45% of their starting temperature, and then to 300 K in a few ps. VASP, in r²SCAN+rVV10 without spin, then relaxed each glass's atoms and volume at 0 K. Springs kept the hot anions from pairing. So fast a quench leaves more disorder than a real glass has, and the composition may really crystallise or unmix.", "cell": "Number 1 of 6. One cell's values scatter about the glass's.", "atoms_in_the_cell": {"Ge": 7, "In": 14, "O": 61, "Sn": 11, "Zn": 4}, "structure": {"method": "A learned potential's quench, last relaxed in r²SCAN+rVV10 by our DFT code.", "cubic_cell_side_angstrom": 10.785, "positions_angstrom": {"Ge": [[5.33, 8.13, 7.13], [2.07, 6.77, 6.62], [8.57, 5.88, 5.61], [10.26, 7.63, 2.34], [3.44, 7.44, 10.55], [10.17, 10.47, 9.31], [3.07, 1.37, 0.34]], "In": [[0.06, 4.45, 4.84], [6.14, 9.99, 0.42], [6.21, 6.79, 0.99], [3.55, 9.91, 2.2], [1.43, 4.55, 8.37], [10.03, 8.85, 6.76], [3.42, 4.05, 4.81], [2.75, 10.06, 8.42], [10.65, 10.68, 1.37], [6.82, 4.4, 2.79], [6.64, 4.51, 8.37], [1.45, 9.61, 4.53], [9.81, 2.75, 9.04], [6.95, 0.51, 7.81]], "O": [[0.06, 4.38, 1.45], [5.52, 8.62, 5.37], [10.13, 1.19, 2.86], [6.18, 2.61, 1.81], [1.93, 5.04, 6.16], [10.01, 9.38, 10.66], [8.3, 7.67, 5.54], [0.66, 9.74, 8.33], [4.48, 8.37, 0.9], [1.67, 6.66, 8.33], [2.26, 10.68, 6.4], [7.9, 1.56, 6.27], [4.71, 6.35, 9.99], [6.77, 9.11, 7.76], [8.76, 3.22, 0.48], [1.95, 0.26, 1.13], [10.4, 10.3, 5.32], [2.19, 8.57, 10.21], [7.83, 5.75, 9.64], [3.26, 5.73, 3.55], [7.81, 2.57, 8.84], [3.08, 1.11, 9.37], [7.9, 5.68, 1.56], [2.89, 0.29, 3.86], [7.63, 4.64, 6.48], [9.57, 7.72, 8.41], [7.84, 10.55, 4.19], [10.16, 5.74, 6.3], [5.54, 4.31, 4.51], [4.09, 8.54, 8.29], [1.09, 8.02, 5.91], [2.98, 3.03, 0.86], [1.61, 3.77, 3.61], [5.87, 9.83, 2.71], [5.48, 1.52, 4.52], [3.09, 2.44, 6.06], [5.14, 5.14, 1.6], [10.41, 6.95, 0.68], [3.8, 6.98, 6.16], [0.76, 2.63, 7.99], [8.99, 10.56, 8.04], [5.54, 3.18, 7.19], [6.13, 7.08, 3.27], [4.51, 0.56, 1.01], [3.0, 8.45, 3.54], [6.24, 6.66, 7.64], [5.74, 3.57, 10.04], [10.43, 1.14, 10.25], [8.71, 5.05, 4.08], [7.68, 0.54, 1.19], [0.47, 9.08, 2.61], [10.57, 2.45, 5.39], [2.58, 5.95, 0.59], [0.38, 6.45, 3.31], [3.31, 4.04, 8.98], [7.87, 2.49, 3.84], [6.23, 0.64, 9.73], [10.43, 4.7, 9.45], [8.65, 8.21, 2.63], [7.09, 8.27, 10.62], [4.86, 0.42, 7.22]], "Sn": [[9.27, 1.11, 4.76], [6.66, 0.98, 2.93], [7.25, 8.65, 3.98], [1.67, 5.27, 2.27], [3.94, 0.69, 5.5], [9.34, 5.23, 0.26], [7.05, 2.2, 10.77], [6.67, 3.0, 5.57], [4.37, 7.24, 4.2], [7.66, 7.61, 8.83], [4.12, 4.47, 10.78]], "Zn": [[1.23, 1.65, 6.43], [0.38, 7.82, 9.73], [4.02, 2.39, 8.1], [10.01, 2.79, 1.95]]}}, "density": {"method": "The volume that VASP's r²SCAN+rVV10 gave after the learned potential's quench.", "known_error": "It was 4% from the measured density (root mean square) in 45 oxide glasses and dense films.", "g_per_cm3": 6.17}, "thermal_conductivity": {"method": "Calculated by the harmonic theory of Allen and Feldman, in r²SCAN+rVV10 without spin, by our plane-wave PAW DFT code. That relaxed the cell's atoms again at its volume, to 0.003 eV/Å, and found its force constants by perturbation theory, at 500 eV and Γ. They were interpolated to 4×4×4 wavevectors, with the long-ranged forces of the Born charges. A mode's diffusivity sums its couplings to the others by the heat flux, and we gave that sum's delta function a Gaussian's standard deviation of 1 meV, which is four spacings of the lower half of the modes. The modes have Bose–Einstein statistics, and the structure is frozen at every temperature. Anharmonicity, the long free paths of sound waves, any electrons' heat and a film's interfaces are left out.", "known_error": "It usually reads low, and it failed its check on films. For about 55 bulk oxide glasses at room temperature, it gave a median 0.8 of the measured value, and 0.65 to 1.1 for eight in ten. About a quarter of those were measured as diffusivities, which we multiplied by our own heat capacities. For 19 oxide and nitride films the median was 0.8 too, but that range was 0.5 to 1.6, and it predicted the changes between one laboratory's films no better than assuming none. In–Zn and In–Ga–Zn oxides read 0.45 to 0.75, and no oxide of Hf or Zr could be checked. Other temperatures are nearly unchecked, and the cold values can be much lower still, as Si₃N₄'s was at 100 K.", "at_300_k_w_per_m_k": 0.722, "along_x_y_and_z_at_300_k_w_per_m_k": [0.695, 0.75, 0.721], "by_temperature_w_per_m_k": {"100 K": 0.422, "150 K": 0.544, "200 K": 0.626, "250 K": 0.682, "300 K": 0.722, "400 K": 0.771, "500 K": 0.798, "600 K": 0.814}}, "dielectric_response": {"method": "Perturbation theory in r²SCAN+rVV10 by our DFT code, on a shifted 2×2×2 mesh, with the ions' part from the harmonic modes at Γ. One soft mode can dominate that part in a cell.", "known_error": "These weren't themselves checked against measurements. In 356 oxide cells both constants were a median 2% above those of a method in VASP, whose static constant erred by about 25% against measured oxides. That one was 1.6 to 1.8 times too high for five of nine films with much La or Zr, and only 0.4 to 0.6 of the four highest measured constants, those of Nb₂O₅, SrTa₂O₆, LaLuO₃ and a bismuth borate.", "electronic_dielectric_constant": 4.07, "static_dielectric_constant": 13.8, "mean_born_charges_e": {"Ge": 3.39, "In": 3.32, "O": -2.01, "Sn": 3.97, "Zn": 2.25}}, "run_times": ["r²SCAN+rVV10 relaxation, perturbation theory with a field and Allen–Feldman sums in our DFT code (97 atoms): 676 s on 16 vCPUs (AMD EPYC)."]}